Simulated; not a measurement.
{"formula": "Ti2NbTe", "space_group": "P4/mmm", "property": "electric field gradients and quadrupole couplings", "method": {"name": "r²SCAN", "program": "dft", "known_error": "In our tests on 74 crystals, 83 quadrupole couplings of various elements lay typically 10% from the measured ones, and within 25% four times in five, though small ones can be far off."}, "notes": ["The gradients are for atoms at rest. Vzz is the tensor's principal value of largest size. A coupling is the size of eQVzz/h, for the isotope's tabulated quadrupole moment Q (Stone, IAEA, INDC(NDS)-0833, 2021).", "Spin–orbit coupling is left out, which can move the gradients at and beside Te. In our tests it moved some heavy elements' by next to nothing, and Bi's in Bi₂Se₃ by over half."], "caution": "Some of these results are doubtful; see the notes after them.", "structure": {"cell": {"a": 3.52, "c": 5.895}, "sites": [["Ti", "2g", 0, 0, 0.2415], ["Nb", "1c", 0.5, 0.5, 0], ["Te", "1d", 0.5, 0.5, 0.5]], "relaxed_in": "r²SCAN", "starting_structure": "a calculated one from the Alexandria database"}, "values": {"sites": {"Ti": {"Vzz_1e21_V_per_m2": -4.37, "asymmetry": 0.0, "isotope": "49Ti", "quadrupole_coupling_size_MHz": 26.1, "highest_NQR_line_MHz": 5.59}, "Nb": {"Vzz_1e21_V_per_m2": 15.6, "asymmetry": 0.0, "Vzz_axis": "along c (towards a neighbouring Te)", "isotope": "93Nb", "quadrupole_coupling_size_MHz": 121, "highest_NQR_line_MHz": 20.1}, "Te": {"Vzz_1e21_V_per_m2": 11.0, "asymmetry": 0.0}}}, "ground_state": {"method": "r²SCAN", "program": "dft", "energy_above_hull_meV_per_atom": 65, "magnetic_order": "none"}, "notes_on_the_results": {"notes": ["By Löwdin's projections, Nb's d orbitals hold 4.61 electrons, and dxy + dx²−y² − (dxz + dyz)/2 − dz² is +0.21, with z along the axis of Vzz. These counts move charge from anions to cations, so they compare only between sites with like neighbours, and to about 0.03 electron. A positive imbalance makes Vzz more positive, but uneven p orbitals, which aren't counted, often outweigh it.", "At Ti and Te, a coarser mesh of k-points may change the gradient by up to a quarter, or by 0.04 × 10²¹ V/m² where it is small."]}, "run_times": {"this_property": ["r²SCAN single point with electric field gradients (4 atoms, 13,312 k-points): 11 s on 16 vCPUs (AMD EPYC).", "r²SCAN single point with electric field gradients (4 atoms, 5,408 k-points): 19 s on 4 vCPUs (AMD EPYC).", "r²SCAN single point (4 atoms, 2,904 k-points): 15 s on 4 vCPUs (AMD EPYC).", "Together these used 5.2 vCPU-minutes."]}}